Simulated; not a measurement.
{"formula": "Na2AuSb", "space_group": "Cmcm", "property": "point defect", "of": {"defect": "Te on Sb's site"}, "method": {"name": "r²SCAN+rVV10 supercell at one k-point, searched from several starting structures in PBEsol, corrected for its size, and set against HSE06's band edges", "program": "VASP 6.6.1, with our DFT code for the band edges and the permittivity, and pydefect 0.10.1 for the correction"}, "notes": ["Charges from +1 to −1 were calculated, in a supercell of 48 atoms whose images lie 10.9 Å apart. There, at one mean-value k-point, away from Γ, VASP relaxed twelve defect structures with PBEsol, and then, with r²SCAN+rVV10, the best at each charge that the defect held. A relaxation stops, often at its first step in the second functional, once it is predicted to gain under 4 meV more in the first or 8 meV in the second, and that gain is counted. One that runs out of steps may have up to 50 meV left. The size correction (after Kumagai and Oba) uses a static permittivity of 11 to 29 by axis.", "Only the nearest neighbours are listed, so longer bonds may be left out.", "The remaining notes are on the crystal's structure and ground state.", "Without spin–orbit coupling, a narrow gap in r²SCAN+rVV10 of a compound of Sb, Te, Hg or Tl can be too wide as well as too narrow.", "With spin–orbit coupling a gap in r²SCAN+rVV10 is usually too narrow, so it needn't be nearer the real one than the gap without."], "caution": "Some of these results are doubtful; see the notes after them.", "structure": {"cell": {"a": 9.181, "b": 7.519, "c": 5.82}, "sites": [["Na", "8g", 0.1784, 0.3365, 0.25], ["Au", "4a", 0, 0, 0], ["Sb", "4c", 0, 0.7019, 0.25]], "relaxed_in": "r²SCAN+rVV10", "starting_structure": "a measured one from the Crystallography Open Database"}, "values": {"host_band_gap_eV": 0.67, "stable_charges": [1, 0], "further_charges_may_be_stable": true, "transition_levels": [{"charges": "+1/0", "above_valence_band_eV": 0.66, "below_conduction_band_eV": 0.01, "kind": "shallow donor"}], "formation_energy_with_fermi_level_at_valence_band_top_eV": {"+1": 0.13, "0": 0.79}, "formation_energy_with_fermi_level_in_mid_gap_eV": 0.46, "growth_for_these_energies": {"favours_the_defect": "most", "chemical_potentials_from_elements_at_0_K_eV": {"Te": -1.64, "Sb": -0.28}, "in_equilibrium_with": ["solid NaAu₂ from the Materials Project", "solid NaAuSb from Alexandria", "solid Na₂Te from the Materials Project"]}}, "ground_state": {"method": "r²SCAN+rVV10", "program": "our DFT code", "energy_above_hull_meV_per_atom": 0, "magnetic_order": "none"}, "notes_on_the_results": {"notes": ["Aligned by the mean electrostatic potential, HSE06's valence-band top lies 0.19 eV below r²SCAN+rVV10's, and its conduction-band bottom 0.02 eV below r²SCAN+rVV10's, whose gap is 0.49 eV with the supercell's settings. These values leave out spin–orbit coupling, which narrows the ground state's gap by 0.15 eV. Unless it is said below, a deep level stays put while those edges move, so its depth changes by that edge's shift.", "The level (+1/0) is shallow: no deeper state of its electron was found by a search that began in PBEsol, and a hydrogen-like model with a calculated band mass of 0.25 free-electron masses binds it by under 0.01 eV.", "At a charge of +1, it has 2 Au at 2.71 Å and 8 Na at 3.15 to 3.44 Å, where Sb had 2 Au at 2.67 Å and 8 Na at 3.12 to 3.35 Å.", "At a charge of −1 the extra electrons spread widely from each of the search's usual starting structures that settled in PBEsol, whose conduction band lies too low. So four distorted starting structures were relaxed again at a k-point where that band lies 0.23 eV higher. None gave a settled structure with those electrons localised in the gap. A DX centre isn't ruled out.", "With the Fermi level at the valence-band top, the formation energy is 2.80 eV at a charge of −1. By these runs that charge is never stable, and in a larger cell the defect may not keep it."], "on_the_method": {"known_error": "Twenty donors' levels were 0.15 eV from measured ones on average, but the seven deeper than 0.1 eV were 0.4 off and the worst 1.4; formation energies were 0.5 eV off for Schottky and Frenkel pairs, nearly all in halides, and a like calculation of neutral oxygen vacancies was 0.8 eV off."}}, "run_times": {"this_property": ["Our DFT code, r²SCAN single point, 2 runs (8 atoms): 9 s (48 k-points) and 17 s (192 k-points) on 4 vCPUs (Intel Xeon).", "Our DFT code, r²SCAN single point with band energies, 2 runs (8 atoms, 120 k-points): 19 s (bands at 64 k-points) and 23 s (bands at 118 k-points) on 4 vCPUs (AMD EPYC).", "Our DFT code, HSE06 single point with band energies (8 atoms, 105 k-points, bands at 7 k-points): 1.9 min on 16 vCPUs (AMD EPYC).", "Our DFT code, r²SCAN single point with band energies (8 atoms, 108 k-points, bands at 4 k-points): 11 s on 4 vCPUs (AMD EPYC).", "Our DFT code, r²SCAN DFPT Γ-point phonons, permittivity and Born charges with their ground state (8 atoms, 192 k-points, 1,200-point k-mesh for the density and further k-points of its own for the field's response): 1.8 min on 16 vCPUs (AMD EPYC).", "pydefect, finite-size charge corrections, 11 runs: 2 to 4 s each on 4 vCPUs (Intel Xeon), summing to 28 s.", "Its runs, timed or not, include those on the perfect crystal, and any on an element, but not those behind its hull of competing phases."]}}